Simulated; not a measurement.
{"property": "hyperfine couplings of a paramagnetic defect, as ESR and ENDOR would see them", "host": "bixbyite In₂O₃", "formula": "In2O3", "defect": "C on a site of O next to Ti on a site of In", "symbol": "C_O–Ti_In", "charge": 2, "spin_S": "1/2", "lies_on": "site 2 of In's 2 kinds (6 O at a mean 2.19 Å in the crystal)", "method": "Every coupling is calculated by DFT, and not measured, in the plane-wave PAW program VASP 6.6.1 (a patched build), with the tensors as in Szász, Hornos, Marsman and Gali (Phys. Rev. B 88, 075202). Each is under its method's name: the screened hybrid HSE06; DD-PBE0, an unscreened hybrid with a share of 1/ε∞ = 0.232 of exact exchange (with ε∞ from r²SCAN in our DFT code); the meta-GGA r²SCAN; or the GGA PBEsol. With less exact exchange a trapped carrier tends to spread further. The cell has 160 sites, on r²SCAN's lattice from our DFT code, with one mean-value k-point, a cutoff of 400 eV and the PAW files C, In_d, O and Ti_sv. The starting structure and the spin came from an earlier search over sites, shapes and spins, in r²SCAN and HSE06 in our DFT code. HSE06 relaxed it at that spin, aiming at forces under 0.05 eV/Å. Each method was then made self-consistent at that one structure and spin, from HSE06's orbitals. To show the one k-point's error, which is probably smaller in the hybrids, PBEsol was also run on a 2×2×2 Monkhorst–Pack mesh. The contact term includes VASP's perturbative term for the core's polarisation at C, O and Ti, which VASP finds with a GGA's potential in every method. It leaves out the frozen core's polarisation at In. The calculation is scalar-relativistic, with no spin–orbit coupling, and so has no g shift and no orbital term. It has no vibrations either. Nuclear spins, moments and abundances are from EasySpin's table, after Stone (IAEA INDC(NDS)-0658 and 0650).", "lab_check": "For transition-metal guests' own nuclei, the method missed its check against 28 measured couplings: HSE06's median error in a coupling's size was 39%, with 8 within 30%. DD-PBE0's was 39%, r²SCAN's 51% and PBEsol's 48%. Even the 16 d³ and d⁵ ions of V to Fe, which have little orbital moment, were all too small in size in HSE06, by 30 to 57%. The 5 d⁷ and d⁸ ions of Co, Ni and Cu, whose orbital term is left out, were all too large, by 15 to 216%. For nuclei other than transition-metal guests' own, the method passed its check against 73 measured couplings of 45 centres: HSE06's median error in a coupling's size was 7%, with 65 within 30%. DD-PBE0's was 7%, r²SCAN's 10% and PBEsol's 19%. HSE06's median error in 16 measured quadrupole couplings' sizes was 8%, and 58 of 71 centres had the point group of their source's model. Signs weren't checked, and many of the measured values were read from abstracts or from others' tables. Another 8 measured centres have no finished calculation.", "known_error": "In tests in HSE06 on a few centres, the largest coupling of the atom with the most spin changed by up to 7% in a cell twice as large (5 centres, in SiC, AlN, Si₃N₄ and HfO₂), by up to 3% with a higher cutoff and finer grids (9 centres), and by under 1% when relaxed further (10). In the first two of those tests, weaker couplings changed by up to 11% and 6%. All of those were at the Γ point. For five more centres in smaller cells of InGaZnO₄, In₂O₃ and ZnO, three of them at a mean-value point, the higher cutoff and finer grids changed none by over 4%. In narrower gaps the spin reaches further, and the errors are larger: for Se⁺ in Si, in PBEsol, 512 sites on a mesh changed the nearest Si's coupling by about 20%, and a weaker one by over a factor of two. Each PAW file was tested on a few small radicals or free ions, against all-electron X2C in PySCF in the same functional, with the coupling's operator by our own code. Each isotope below has VASP's error in a for the worst test with s-like spin, and for the worst with pure p or d spin, whose a comes from polarisation alone, where there was such a test. Those errors are percentages of the all-electron HSE06 value, and a positive one lies on the side away from zero. With p or d spin, much of r²SCAN's and PBEsol's difference from HSE06 in a is this error in the core's treatment, so b and the atoms' spins compare the functionals more fairly. The field gradients weren't tested in that way. Quadrupole couplings of B, Zn, Ga, Ge and In may be somewhat off. Searching 61 defects again, with three times the random moves, found a lower state at 7 of their 183 stable charges (4%).", "definitions": "Couplings are for H = S·A·I, with the state's whole spin S, and include the sign of the isotope's magnetic moment. The isotropic part a is the contact term. The axial part b is half of the dipolar principal value of largest size, so an axial tensor has a + 2b along its axis and a − b across it. At g = 2, 28.0 MHz splits a line by 1 mT. Vzz is the electric field gradient's principal value of largest size, and η is |Vxx − Vyy|/|Vzz|. In the methods other than HSE06, b and Vzz are from the principal values whose axes lie nearest to HSE06's. An atom's spin is the net spin, in electrons, of all the space that is nearer to it than to any other atom, so a vacancy's is shared among its neighbours. The parts by angular momentum are those within its PAW sphere, which misses much of a diffuse orbital and can take in some of a neighbour's. Places are in Å from the defect's middle. They and the axes are in the Cartesian frame of the primitive cell below. A small v is a vacancy.", "structure_in_HSE06": {"in_words": "One C lies 0.74 Å from a 4-fold site of O, with 1 O at 1.37 Å, 1 Ti at 1.99 Å and 2 In at 2.40 to 2.46 Å. One Ti lies 0.30 Å from a 6-fold site of In, with 5 O at 1.97 to 2.07 Å and 1 C at 1.99 Å. Those two atoms are 1.99 Å apart. Of the host's other atoms, these have drawn apart: In–O from 2.23 to 3.11 Å.", "atoms_as_element_x_y_z_spin": ["C -0.21 -0.25 0.94 0.57", "Ti 0.21 0.25 -0.94 0.01", "O 0.72 0.76 0.93 0.18", "O 1.49 -1.17 -1.42 0.01", "O -1.15 -0.89 -1.81 0.00", "O -0.98 1.76 -1.41 0.01", "O 1.68 1.49 -1.71 0.00", "In 0.30 -2.19 2.26 0.04", "In -2.25 0.01 2.28 0.05", "In -1.96 -2.30 -0.36 0.00", "O -1.07 -1.24 3.68 0.01"]}, "spin_on_all_atoms_by_element": {"HSE06": {"C": 0.57, "In": 0.1, "O": 0.32, "Ti": 0.01}, "DD-PBE0": {"C": 0.57, "In": 0.1, "O": 0.32, "Ti": 0.01}, "r²SCAN": {"C": 0.56, "In": 0.1, "O": 0.32, "Ti": 0.02}, "PBEsol": {"C": 0.49, "In": 0.1, "O": 0.35, "Ti": 0.05}, "PBEsol on the mesh": {"C": 0.49, "In": 0.11, "O": 0.35, "Ti": 0.05}}, "isotopes": {"¹³C": {"I": "1/2", "γ/2π_MHz/T": 10.708, "natural_abundance_percent": 1.07, "tests_on_radicals": {"with s-like spin": {"all_electron_a_in_HSE06_MHz": 288, "VASP's_error_percent": {"HSE06": 1, "r²SCAN": 9, "PBEsol": 5}}, "with pure p spin": {"all_electron_a_in_HSE06_MHz": 83.2, "VASP's_error_percent": {"HSE06": 5, "r²SCAN": 40, "PBEsol": 19}}, "VASP's_error_in_b_in_HSE06_percent": 3}}, "⁴⁷Ti": {"I": "5/2", "γ/2π_MHz/T": -2.404, "Q_barn": 0.302, "natural_abundance_percent": 7.44, "tests_on_radicals": {"with pure d spin": {"all_electron_a_in_HSE06_MHz": 54.8, "VASP's_error_percent": {"HSE06": 21, "r²SCAN": -7}}, "with s-like spin": {"all_electron_a_in_HSE06_MHz": -40.1, "VASP's_error_percent": {"HSE06": -18, "r²SCAN": 28, "PBEsol": -20}}, "VASP's_error_in_b_in_HSE06_percent": 6}}, "¹¹⁵In": {"I": "9/2", "γ/2π_MHz/T": 9.386, "Q_barn": 0.77, "natural_abundance_percent": 95.71, "tests_on_radicals": {"with s-like spin": {"all_electron_a_in_HSE06_MHz": 3007, "VASP's_error_percent": {"HSE06": -3, "r²SCAN": 0, "PBEsol": 1}}, "with pure p spin": {"all_electron_a_in_HSE06_MHz": -489, "VASP's_error_percent": {"HSE06": -3, "r²SCAN": 2, "PBEsol": -2}}, "VASP's_error_in_b_in_HSE06_percent": 0}}, "¹⁷O": {"I": "5/2", "γ/2π_MHz/T": -5.774, "Q_barn": -0.0256, "natural_abundance_percent": 0.038, "tests_on_radicals": {"with s-like spin": {"all_electron_a_in_HSE06_MHz": -275, "VASP's_error_percent": {"HSE06": 3, "r²SCAN": 15, "PBEsol": 6}}, "with pure p spin": {"all_electron_a_in_HSE06_MHz": -58.8, "VASP's_error_percent": {"HSE06": 5, "r²SCAN": 69, "PBEsol": 19}}, "VASP's_error_in_b_in_HSE06_percent": 2}}}, "about_the_shells": "No symmetry was imposed on the runs. The approximate point group has those of the crystal's operations that keep the nearby atoms within 0.07 Å (0.2 Å in a flexible network, if its bonds match), and the main spins and their couplings within 15%, in HSE06 or on a mesh if one was run. Spins and tensors are averaged over it, since the supercell and its k-point often have less symmetry than the defect. Where they split like nuclei by more than that, the group found is too low. A shell is the nuclei of one element that lie about as far from the defect's middle and whose principal values match within about 5% of the largest, by symmetry or by chance. Its values are their mean, and its place, neighbours and axis are those of one of them. Only the defect's own atoms, those with the most spin and the most strongly coupled are given, and none that lies nearly as close to the defect's image in the next cell. The values are for one frozen structure, whose spin can be gathered on fewer atoms than ESR finds. A real centre that hops or tunnels between like distortions shows their average, and one on another of the host's sites may differ.", "approximate_point_group": "C1", "shells": [{"nucleus": "¹³C", "count": 1, "role": "the defect's own and the one with the most spin in HSE06", "place_Å": "-0.21 -0.25 0.94", "neighbours": "1 O at 1.37 Å, 1 Ti at 1.99 Å and 2 In at 2.40 to 2.46 Å", "spin_on_each_atom": {"HSE06": 0.572, "DD-PBE0": 0.568, "r²SCAN": 0.556, "PBEsol": 0.493, "PBEsol on the mesh": 0.49}, "spin_in_its_sphere_in_HSE06": {"s": 0.015, "p": 0.267}, "isotropic_a_MHz": {"HSE06": 41.0, "DD-PBE0": 40.2, "r²SCAN": 93.3, "PBEsol": 35.5, "PBEsol on the mesh": 35.4}, "core's_part_of_a_in_HSE06_MHz": -57.6, "axial_b_MHz": {"HSE06": 48.3, "DD-PBE0": 48.1, "r²SCAN": 50.1, "PBEsol": 41.1, "PBEsol on the mesh": 40.8}, "principal_values_in_HSE06_MHz": [138, -12.0, -2.58], "axis_of_b_in_HSE06": "0.75 -0.66 -0.05"}, {"nucleus": "⁴⁷Ti", "count": 1, "role": "the defect's own", "place_Å": "0.21 0.25 -0.94", "from_the_nearest_atom_with_the_most_spin_Å": 1.99, "neighbours": "5 O at 1.97 to 2.07 Å and 1 C at 1.99 Å", "spin_on_each_atom": {"HSE06": 0.008, "DD-PBE0": 0.01, "r²SCAN": 0.024, "PBEsol": 0.049, "PBEsol on the mesh": 0.048}, "spin_in_its_sphere_in_HSE06": {"s": -0.001, "p": 0.001}, "isotropic_a_MHz": {"HSE06": 3.03, "DD-PBE0": 3.12, "r²SCAN": 4.08, "PBEsol": 3.99, "PBEsol on the mesh": 3.75}, "core's_part_of_a_in_HSE06_MHz": -0.41, "axial_b_MHz": {"HSE06": 1.0, "DD-PBE0": 1.01, "r²SCAN": 1.08, "PBEsol": 1.32, "PBEsol on the mesh": 1.29}, "principal_values_in_HSE06_MHz": [5.04, 2.8, 1.25], "axis_of_b_in_HSE06": "0.51 0.52 0.69", "quadrupole_coupling_eQVzz/h_MHz": {"HSE06": -38.0, "DD-PBE0": -37.9, "r²SCAN": -35.9, "PBEsol": -35.5, "PBEsol on the mesh": -35.9}, "η_in_HSE06": 0.43}, {"nucleus": "¹¹⁵In", "count": 1, "place_Å": "0.30 -2.19 2.26", "from_the_nearest_atom_with_the_most_spin_Å": 2.4, "neighbours": "5 O at 2.16 to 2.20 Å and 1 C at 2.40 Å", "spin_on_each_atom": {"HSE06": 0.045, "DD-PBE0": 0.044, "r²SCAN": 0.041, "PBEsol": 0.041, "PBEsol on the mesh": 0.041}, "spin_in_its_sphere_in_HSE06": {"s": 0.015, "p": 0.019, "d": 0.009}, "isotropic_a_MHz": {"HSE06": 386, "DD-PBE0": 384, "r²SCAN": 364, "PBEsol": 389, "PBEsol on the mesh": 398}, "axial_b_MHz": {"HSE06": 26.2, "DD-PBE0": 26.2, "r²SCAN": 24.1, "PBEsol": 22.5, "PBEsol on the mesh": 22.6}, "principal_values_in_HSE06_MHz": [438, 361, 358], "axis_of_b_in_HSE06": "-0.07 0.72 -0.68", "quadrupole_coupling_eQVzz/h_MHz": {"HSE06": 119, "DD-PBE0": 118, "r²SCAN": 111, "PBEsol": 113, "PBEsol on the mesh": 112}, "η_in_HSE06": 0.37}, {"nucleus": "¹¹⁵In", "count": 1, "place_Å": "-2.25 0.01 2.28", "from_the_nearest_atom_with_the_most_spin_Å": 2.46, "neighbours": "5 O at 2.13 to 2.22 Å and 1 C at 2.46 Å", "spin_on_each_atom": {"HSE06": 0.048, "DD-PBE0": 0.048, "r²SCAN": 0.045, "PBEsol": 0.046, "PBEsol on the mesh": 0.046}, "spin_in_its_sphere_in_HSE06": {"s": 0.012, "p": 0.021, "d": 0.01}, "isotropic_a_MHz": {"HSE06": 318, "DD-PBE0": 316, "r²SCAN": 302, "PBEsol": 333, "PBEsol on the mesh": 335}, "axial_b_MHz": {"HSE06": 28.0, "DD-PBE0": 28.0, "r²SCAN": 26.4, "PBEsol": 25.8, "PBEsol on the mesh": 25.6}, "principal_values_in_HSE06_MHz": [374, 291, 289], "axis_of_b_in_HSE06": "0.73 -0.03 -0.68", "quadrupole_coupling_eQVzz/h_MHz": {"HSE06": 140, "DD-PBE0": 140, "r²SCAN": 134, "PBEsol": 137, "PBEsol on the mesh": 137}, "η_in_HSE06": 0.71}, {"nucleus": "¹⁷O", "count": 1, "place_Å": "0.72 0.76 0.93", "from_the_nearest_atom_with_the_most_spin_Å": 1.37, "neighbours": "1 C at 1.37 Å and 1 Ti at 2.00 Å", "spin_on_each_atom": {"HSE06": 0.178, "DD-PBE0": 0.178, "r²SCAN": 0.171, "PBEsol": 0.174, "PBEsol on the mesh": 0.173}, "spin_in_its_sphere_in_HSE06": {"s": 0.003, "p": 0.141}, "isotropic_a_MHz": {"HSE06": -20.2, "DD-PBE0": -19.2, "r²SCAN": -32.5, "PBEsol": -8.01, "PBEsol on the mesh": -8.04}, "core's_part_of_a_in_HSE06_MHz": 25.7, "axial_b_MHz": {"HSE06": -30.2, "DD-PBE0": -30.2, "r²SCAN": -28.1, "PBEsol": -28.0, "PBEsol on the mesh": -27.9}, "principal_values_in_HSE06_MHz": [-80.6, 11.7, 8.49], "axis_of_b_in_HSE06": "0.75 -0.67 -0.04", "quadrupole_coupling_eQVzz/h_MHz": {"HSE06": -5.59, "DD-PBE0": -5.58, "r²SCAN": -5.64, "PBEsol": -5.12, "PBEsol on the mesh": -5.11}, "η_in_HSE06": 0.33}, {"nucleus": "¹¹⁵In", "count": 1, "place_Å": "0.21 2.90 2.31", "from_the_nearest_atom_with_the_most_spin_Å": 3.46, "neighbours": "5 O at 2.12 to 2.16 Å", "spin_on_each_atom": {"HSE06": 0.005, "DD-PBE0": 0.005, "r²SCAN": 0.006, "PBEsol": 0.007, "PBEsol on the mesh": 0.007}, "spin_in_its_sphere_in_HSE06": {"s": 0.001, "p": 0.002, "d": 0.001}, "isotropic_a_MHz": {"HSE06": 40.1, "DD-PBE0": 40.7, "r²SCAN": 52.8, "PBEsol": 64.6, "PBEsol on the mesh": 66.4}, "axial_b_MHz": {"HSE06": 3.03, "DD-PBE0": 3.09, "r²SCAN": 3.26, "PBEsol": 3.78, "PBEsol on the mesh": 3.74}, "principal_values_in_HSE06_MHz": [46.2, 37.3, 36.9], "axis_of_b_in_HSE06": "-0.17 0.73 0.66", "quadrupole_coupling_eQVzz/h_MHz": {"HSE06": 242, "DD-PBE0": 241, "r²SCAN": 229, "PBEsol": 231, "PBEsol on the mesh": 231}, "η_in_HSE06": 0.34}, {"nucleus": "¹¹⁵In", "count": 1, "place_Å": "2.89 0.58 2.34", "from_the_nearest_atom_with_the_most_spin_Å": 3.5, "neighbours": "5 O at 2.09 to 2.18 Å", "spin_on_each_atom": {"HSE06": 0.004, "DD-PBE0": 0.004, "r²SCAN": 0.004, "PBEsol": 0.005, "PBEsol on the mesh": 0.005}, "spin_in_its_sphere_in_HSE06": {"s": 0.001, "p": 0.002, "d": 0.001}, "isotropic_a_MHz": {"HSE06": 15.3, "DD-PBE0": 15.6, "r²SCAN": 21.2, "PBEsol": 24.5, "PBEsol on the mesh": 22.8}, "axial_b_MHz": {"HSE06": 2.81, "DD-PBE0": 2.86, "r²SCAN": 2.95, "PBEsol": 3.39, "PBEsol on the mesh": 3.39}, "principal_values_in_HSE06_MHz": [21.0, 12.8, 12.3], "axis_of_b_in_HSE06": "0.72 -0.09 0.69", "quadrupole_coupling_eQVzz/h_MHz": {"HSE06": 313, "DD-PBE0": 312, "r²SCAN": 298, "PBEsol": 300, "PBEsol on the mesh": 300}, "η_in_HSE06": 0.23}, {"nucleus": "¹⁷O", "count": 1, "place_Å": "1.61 -3.18 0.80", "from_the_nearest_atom_with_the_most_spin_Å": 3.45, "neighbours": "4 In at 2.11 to 2.25 Å", "spin_on_each_atom": {"HSE06": 0.024, "DD-PBE0": 0.024, "r²SCAN": 0.025, "PBEsol": 0.027, "PBEsol on the mesh": 0.027}, "spin_in_its_sphere_in_HSE06": {"s": 0.001, "p": 0.019}, "isotropic_a_MHz": {"HSE06": -10.1, "DD-PBE0": -9.94, "r²SCAN": -10.6, "PBEsol": -8.77, "PBEsol on the mesh": -9.32}, "core's_part_of_a_in_HSE06_MHz": 3.04, "axial_b_MHz": {"HSE06": -3.75, "DD-PBE0": -3.78, "r²SCAN": -4.03, "PBEsol": -4.06, "PBEsol on the mesh": -3.96}, "principal_values_in_HSE06_MHz": [-17.6, -6.34, -6.3], "axis_of_b_in_HSE06": "-0.59 0.74 0.32", "quadrupole_coupling_eQVzz/h_MHz": {"HSE06": 1.79, "DD-PBE0": 1.79, "r²SCAN": 1.72, "PBEsol": 1.68, "PBEsol on the mesh": 1.69}, "η_in_HSE06": 0.5}], "agreement_between_methods": {"about": "Each is against HSE06. The overlap is 1 − Σ|s − s′|/Σ(|s| + |s′|) over all atoms, and is 1 where their spins are the same. The counts and the mean are over the shells above that have a principal value of 5 MHz or more in HSE06, and the mean is of the changes' sizes, in the principal value whose axis lies nearest to that of HSE06's largest. DD-PBE0 has nearly HSE06's share of exact exchange in this host, so their agreement is little test.", "DD-PBE0": {"overlap_of_the_atoms'_spins": 1.0, "shells_with_the_same_sign_of_a": "8 of 8", "same_strongest_shell": true, "mean_change_in_the_largest_principal_value_percent": 1}, "r²SCAN": {"overlap_of_the_atoms'_spins": 0.97, "shells_with_the_same_sign_of_a": "8 of 8", "same_strongest_shell": true, "mean_change_in_the_largest_principal_value_percent": 19}, "PBEsol": {"overlap_of_the_atoms'_spins": 0.91, "shells_with_the_same_sign_of_a": "8 of 8", "same_strongest_shell": true, "mean_change_in_the_largest_principal_value_percent": 23}}, "host_crystal": {"space_group": "Ia-3", "primitive_cell_Å": ["5.0785 5.0785 5.0785", "5.0785 -5.0785 -5.0785", "-5.0785 5.0785 -5.0785"], "supercell_matrix": [[-1, 1, 0], [-1, -1, -2], [-1, -2, -1]], "nearest_image_Å": 14.4}, "run_times": ["a rough start in PBEsol or PBEsol+U, an HSE06 relaxation, and the couplings in HSE06 and then in the three other methods, and in PBEsol on a mesh, in VASP (160 atoms): 31,664 s on 32 vCPUs (AMD EPYC)."]}